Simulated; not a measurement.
{"formula": "CeScS3", "space_group": "Pnma", "property": "band gap", "method": {"name": "HSE06, without phonons or spin–orbit coupling", "program": "dft", "known_error": "We have no test on such magnets, and in our tests on 44 magnetic insulators of 3d metals HSE06 missed the measured gap by 0.7 eV on average."}, "notes": ["The remaining notes are on the crystal's structure and ground state.", "r²SCAN leaves the 4f electron of trivalent Ce at the Fermi level, which can make an insulator a metal. A partly filled 4f shell has several states in r²SCAN, and a calculation can end in one that is up to 0.1 eV per atom above the lowest.", "r²SCAN can choose the wrong magnetic order, or give one to a crystal that really has none."], "caution": "The crystal's structure or ground state is in some doubt; see the notes after the results.", "structure": {"cell": {"a": 7.184, "b": 9.58, "c": 6.533}, "sites": [["Ce", "4c", 0.0964, 0.25, 0.4659], ["Sc", "4a", 0, 0, 0], ["S", "4c", 0.4636, 0.25, 0.6245], ["S", "8d", 0.188, 0.5605, 0.6796]], "relaxed_in": "r²SCAN", "starting_structure": "a calculated one from the Materials Project"}, "values": {"band_gap_eV": 2.82, "gap_type": "direct", "valence_top_at": "Γ", "conduction_bottom_at": "Γ", "least_direct_gap_eV": 2.82}, "ground_state": {"method": "r²SCAN", "program": "dft", "energy_above_hull_meV_per_atom": 0, "band_gap_eV": 0.92, "magnetic_order": "antiferromagnetic", "kind_of_order_is_decided_in_this_method": false}, "notes_on_the_results": {"notes": ["The remaining notes are on the crystal's structure and ground state.", "The magnetic order is undecided, since the lowest states are too close to rank with confidence.", "The gap depends on the order: in r²SCAN and on the same k-points, another state, with a net moment of 0.5 μB per formula unit, has a gap that is 0.12 eV narrower."]}, "run_times": {"this_property": ["HSE06 single point with band energies (20 atoms, 24 k-points, bands at 6 k-points, spin-polarised): 19 min on 16 vCPUs (AMD EPYC)."]}}